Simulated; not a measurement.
{"formula": "Na2Hf(OH)6", "space_group": "R-3", "property": "surface energy and band edges", "of": {"face": "(0 1 -1 2)", "termination": "H, with O at 0.56 Å and Na at 1.08 Å beneath it as cut"}, "method": {"name": "r²SCAN+rVV10 on a slab, with HSE06 for the band edges that are marked so", "program": "dft", "known_error": "In our tests on ten faces, ionisation energies were on average 0.4 eV off in HSE06 and 0.8 in r²SCAN, and up to 1.1 and 1.7 too low (MgO), and seven faces' affinities 0.3 and 0.4 eV off on average, and up to 0.9 and 1.2; the surface energy is untested."}, "notes": ["The band edges are the crystal's own, and leave out the face's states in the gap.", "Layers, chains or molecules can stay where the learned potential left them, with forces under the limit, so the outer atoms' moves are unsure.", "The cut isn't flat, but goes round some atoms.", "The cut breaks 11.7 Na–O (2.38 to 2.39 Å) bonds per nm², for the two new faces together.", "The slab is bare and stoichiometric. A learned potential (PET-OMat) chose its cut and starting positions, from which r²SCAN+rVV10 relaxed it, with its middle held. A reconstruction may have been missed.", "The values leave out spin–orbit coupling.", "The remaining notes are on the crystal's structure and ground state.", "The gap in r²SCAN+rVV10 is typically 20 to 30% too narrow, by our tests."], "caution": "Some of these results are doubtful; see the notes after them.", "values": {"surface_energy_J_per_m2": null, "ionisation_energy_eV": 5.62, "electron_affinity_eV": 0.31, "ionisation_energy_hse06_eV": 6.45, "electron_affinity_hse06_eV": -0.09, "gap_at_face_eV": 4.81, "empty_surface_states_below_conduction_bottom_eV": 0.5, "tensile_surface_stress_averaged_over_directions_N_per_m": 0.3, "outer_atoms_move_out_from_slab_middle_A": {"H": 0.11}}, "structure": {"cell": {"a": 5.913, "c": 14.005}, "sites": [["Na", "6c", 0, 0, 0.332], ["Hf", "3a", 0, 0, 0], ["O", "18f", 0.0037, 0.2966, 0.0819], ["H", "18f", -0.0266, 0.7034, 0.8499]], "relaxed_in": "r²SCAN+rVV10", "starting_structure": "a measured one from the Crystallography Open Database", "slab": {"atoms": 75, "thickness_A": 20.7, "surface_cell": {"a": 5.78, "b": 5.91, "gamma": 90.0}}}, "ground_state": {"method": "r²SCAN+rVV10", "program": "dft", "energy_above_hull_meV_per_atom": 11, "magnetic_order": "none"}, "notes_on_the_results": {"notes": ["Relaxed in a learned potential, the crystal would itself distort in this face's cell. That may have lowered the surface energy by up to 0.05 J/m², so it isn't given as a value. The slab's free planes may have distorted too, so its other values are less sure.", "Hydrogen atoms well under the face turn as it relaxes, so a thicker slab may have a lower surface energy, and a thinner slab gives 0.45 J/m².", "The lowest of the face's empty states lies only 0.81 eV under the vacuum level, and so may reach well outside the face.", "The surface stress isn't converged with thickness: a thinner slab gives 0.1 N/m."]}, "run_times": {"this_property": ["The learned potential PET-OMat, first guess at the structure, which DFT may not use (15 atoms): 9 s on 4 vCPUs (AMD EPYC).", "The learned potential PET-OMat, screening and relaxations of candidate slabs, 4 runs (at most 128 atoms): from 4.2 min (1 face) to 9.2 min (13 faces) on 16 vCPUs, summing to 23 min.", "r²SCAN+rVV10 relaxation in a fixed cell, 6 runs (cell with vacuum): from 21 s (45 atoms, 9 k-points, 6 steps) to 71 s (90 atoms, 6 k-points, 12 steps) on 16 vCPUs (AMD EPYC), summing to 3.9 min.", "r²SCAN+rVV10 single point, 9 runs (cell with vacuum): from 8 s (45 atoms, 9 k-points) to 27 s (90 atoms, 12 k-points) on 16 vCPUs (AMD EPYC), summing to 2.6 min.", "r²SCAN+rVV10 single point, 2 runs (15 atoms): 11 s (96 k-points) and 12 s (108 k-points) on 4 vCPUs (AMD EPYC).", "r²SCAN+rVV10 single point (15 atoms, 80 k-points): 11 s on 4 vCPUs (Intel Xeon Platinum 8488C).", "r²SCAN+rVV10 single point with band energies, 3 runs (cell with vacuum): from 43 s (75 atoms, 16 k-points, bands at 38 k-points) to 67 s (90 atoms, 12 k-points, bands at 29 k-points) on 16 vCPUs (AMD EPYC), summing to 2.8 min.", "r²SCAN+rVV10 single point with band energies, 2 runs (15 atoms, bands at 1 k-point): 6 s (4×4×4 k-mesh) and 7 s (50 k-points) on 4 vCPUs (AMD EPYC).", "HSE06 single point with band energies (15 atoms, 50 k-points, bands at 2 k-points): 14 s on 16 vCPUs (AMD EPYC).", "HSE06 single point, 3 runs (cell with vacuum): from 38 s (45 atoms, 9 k-points) to 82 s (60 atoms, 6 k-points) on 16 vCPUs (AMD EPYC), summing to 2.7 min.", "Together these used 9.6 vCPU-hours.", "These runs were for 3 cuts of its faces together."]}}